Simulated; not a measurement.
{"what": "the Cl 2p, Si 2p and O 1s XPS lines at a defect", "defect": "a dangling bond on Si, backed by three O", "passivant": "Cl", "place": "4.3 Å into the amorphous SiO₂ from interface 2, strained Si₀.₇₅Ge₀.₂₅(110) under SiO₂", "stack": "SiO₂ on strained Si₀.₇₅Ge₀.₂₅(110)", "series": ["XPS lines: one dangling bond's passivants (at H127, a dangling bond on Si, backed by three O) in a stack of SiO₂ on strained Si₀.₇₅Ge₀.₂₅(110), by the passivant", "XPS lines: Cl on the dangling bonds in a stack of SiO₂ on strained Si₀.₇₅Ge₀.₂₅(110)", "XPS lines: Cl, at the dangling bond that H127 leaves in a stack of SiO₂ on Si(110), and in stacks of the same bonding, by the channel's share of Ge"], "model": "The clean cell has 231 atoms and is 10.9 × 11.5 Å in the plane. It repeats 19 Å of Si₀.₇₅Ge₀.₂₅ and 12 Å of amorphous SiO₂, with no vacuum. In the plane the Si₀.₇₅Ge₀.₂₅ has r²SCAN's lattice constant of Si (a = 5.444 Å). The alloy has its share of Ge in each plane, at random, but its atoms that bond to the film's anions are all Si, and so are those that bear H. Its band edges are those of a 16-atom cell, which in r²SCAN lay within 0.06 eV (about 10% of the gap) of the mean of six random 64-atom ones. The film is one small, fully bonded network of about 2.3 g/cm³, which stands in for the glass. The channel's atoms with one, two and three bonds to O number 10, 1 and 0 at interface 1, and 10, 0 and 0 at interface 2. The cell has the bonds of a model of SiO₂ on Si(110). That is one of 48 networks that were annealed by switching bonds under a model of springs, with six H atoms on chosen sorts of site. The learned potential PET-MAD relaxed the lowest, and r²SCAN chose among eight for a low energy, a clean gap, a small field in the channel and a usual density. The cell was aged until 47 anneals and pushes with PET-MAD proposed nothing that r²SCAN put 0.01 eV lower. r²SCAN then relaxed its atoms and its period. A real interface has many local structures, and this is only one.", "method": "XPS binding energies by ΔSCF in VASP 6.6.1, with plane waves to 420 eV and PAW potentials, in the screened hybrid HSE06, the meta-GGA r²SCAN and the GGA PBEsol, each self-consistent. A binding energy is the total energy with one core electron taken from one atom, less the ground state's, with the atoms held. The valence electrons relax about the hole. The hole is spherical and has no spin, and the other core electrons are frozen, so there are no multiplets, spin–orbit splittings, satellites or widths. The structures were relaxed beforehand in our DFT code's HSE06. The runs have the one k-point (¼, ¼, ¼). The electron leaves the cell, and the hole's periodic images are removed by this study's own solution of Komsa and Pasquarello's model, with the layers' calculated optical permittivities. That leaves a lone hole at its nearest interface, with the thick layer on each side going on for ever, and with any layer of under 8.5 Å between them as it is. No layer has free carriers. The defect has the lowest form that a search found near its site, from starts that were built by rule or proposed by learned potentials. It's named as it was built, and its bonds show what it became. Only a few of the added and near atoms have a hole. Most near ones were picked for a bond to an added atom or for the largest change of their potential in our DFT code, so they aren't typical. Each charge has the spin that a search for lower electronic states found in our DFT code, and keeps it with the hole. Of the charges that stayed at the defect, those given are up to three that HSE06 has lowest as the Fermi level crosses the gap of Si₀.₇₅Ge₀.₂₅, with the one at its top, and the neutral one of a bare O vacancy. None under −4 was tried, and those over +4 only for some impurities and added protons. The defect's own images are removed by that model too, with static permittivities, and its cell is lined up with the clean stack at the far atoms. The PAW files are Cl_GW, Ge_d_GW, H, O and Si_GW. VASP's warning from BRMIX comes once, as a charged cell's run starts from neutral atoms' densities, and is harmless there. Where mixing didn't settle, a run went on by direct minimisation, and any error from FEXCP is that first try's.", "known_errors": "Against measurements, this study's HSE06 values (r²SCAN's at metals) were off on average by 0.32 eV (28.4%) in 55 shifts of atoms at interfaces or defects (with the right sign in 50 of the 51 of 0.3 eV or more), 0.33 eV (12.1%) in 16 shifts between layers (with the right sign in 16 of the 16 of 0.3 eV or more) and 0.42 eV (42% of a typical shift of 1 eV) in 38 lines counted from another element's or from a metal's Fermi level. Our marks are 25% with nine right signs in ten for each of the first two groups, and 0.5 eV for the third. By those, the first misses. Without GeO₂'s values, whose miss led us to change Ge's PAW file, the first group was 0.29 eV (26.6%) off, and the first misses. 49 more measured values have no calculated one. A measured peak's assignment to a bonding is itself often inferred, and some were measured on another shell, as Ga's and Ge's 3d. Of the shifts in the first two groups, Si's 36 were 0.20 eV (10.8%) off; O's 12 were 0.50 eV (32.1%) off. As a test of the frozen core, HSE06's shifts between gas molecules were set against all-electron ΔSCF in PySCF: Cl 2p was, on average over 2 shifts, 0.04 eV (4%) too large; Si 2p was, on average over 5 shifts, 0.26 eV (12%) too large; O 1s was, on average over 15 shifts, 0.02 eV (1%) off. In r²SCAN, a cell of twice the area moved six shifts in three clean stacks by up to 0.04 eV (4% of a shift of 1 eV), and a 4 × 4 mesh of k-points by up to 0.01. A shift between two layers includes this model's interface dipole. Its error can only be judged from the band offsets, which have the functional's own error too. Over this study's defects the size checks average 0.02, 0.03 and 0.07 eV at charges 0, ±1 and ±2 (about 9, 3 and 6% of the initial-state changes), though far-reaching forms have none. At ±3 and ±4, where few have one, the correction for the defect's images averages 0.4 eV (25%). No higher charge has one, so those are the least sure. ", "conventions": "A shift is positive where the binding energy is higher, and counts from a layer's mean line in the clean stack: Si 2p from that of the Si₀.₇₅Ge₀.₂₅ and O 1s from that of the amorphous SiO₂. A mean line is that of the layer's regular inner atoms, with their mean initial state and the mean screening of up to three of them. A shift's initial-state part is that of the core's Kohn–Sham level in the ground state, and its final-state part is the rest, which comes from how the hole is screened. Each binding energy is calculated as a difference from the same line in a gas, and put on an absolute scale by the measured Cl 2p₃/₂ at 207.22 eV in HCl (as given in Jolly, Lawrence Berkeley Laboratory report LBL-2565, 1974, on an old scale that is probably about 0.2 eV low), Si 2p at 107.3 eV in SiH₄ (as given in Ozaki, arXiv:1607.05544, 2016) and O 1s at 539.9 eV in H₂O (as given in Huang, J. Chem. Theory Comput., 20, 7990, 2024). A shift uses no measured value. The valence edge of Si₀.₇₅Ge₀.₂₅ is its bulk's, at the layer's middle in the clean stack, in each functional's own bands, and a crystal's includes spin–orbit coupling. Its distance from this cell's last filled level is our DFT code's, with r²SCAN's for PBEsol. A measurement from the Fermi level is higher by that level's height over the edge. An IAO charge is an atom's charge in our DFT code's intrinsic atomic orbitals, in HSE06, without the hole. Atoms keep their numbers in the clean stack. A depth counts from the plane that divides two layers, which an interface's own atoms can lie on either side of. Both interfaces are strained Si₀.₇₅Ge₀.₂₅(110) under SiO₂. Added atoms follow the last. A change is an atom's binding energy with the defect, less its own in the clean stack. Places in Å count from the defect's centre, with z across the layers.", "mean_lines_of_the_clean_stack": [{"line": "Si 2p", "layer": "Si₀.₇₅Ge₀.₂₅", "inner_atoms": 54, "of_which_a_hole_counts_in_the_mean": 1, "shift_eV": "the zero", "Si 2p binding energy from the valence edge of Si₀.₇₅Ge₀.₂₅, eV": {"HSE06": 99.41, "r²SCAN": 99.53, "PBEsol": 99.83}, "standard_deviation_of_their_initial_state_shifts_in_PBEsol_eV": 0.06, "slope_of_the_layer's_initial_state_shifts_along_z_in_PBEsol_eV_per_nm": 0.01, "part of the line that is screening by the other layers, in the continuum model, eV": 0.02}, {"line": "Si 2p", "layer": "amorphous SiO₂", "inner_atoms": 17, "of_which_a_hole_counts_in_the_mean": 3, "shift_eV": {"HSE06": 3.91, "r²SCAN": 4.02, "PBEsol": 3.64}, "Si 2p binding energy from the valence edge of Si₀.₇₅Ge₀.₂₅, eV": {"HSE06": 103.31, "r²SCAN": 103.55, "PBEsol": 103.47}, "standard_deviation_of_their_initial_state_shifts_in_PBEsol_eV": 0.13, "slope_of_the_layer's_initial_state_shifts_along_z_in_PBEsol_eV_per_nm": 0.03, "part of the line that is screening by the other layers, in the continuum model, eV": -0.26}, {"line": "O 1s", "layer": "amorphous SiO₂", "inner_atoms": 34, "of_which_a_hole_counts_in_the_mean": 3, "shift_eV": "the zero", "O 1s binding energy from the valence edge of Si₀.₇₅Ge₀.₂₅, eV": {"HSE06": 532.33, "r²SCAN": 532.63, "PBEsol": 532.78}, "standard_deviation_of_their_initial_state_shifts_in_PBEsol_eV": 0.12, "slope_of_the_layer's_initial_state_shifts_along_z_in_PBEsol_eV_per_nm": 0.03, "part of the line that is screening by the other layers, in the continuum model, eV": -0.22}], "the_same_atoms_in_the_clean_stack": [{"atom": "Si126", "place": "4.3 Å into the amorphous SiO₂ from interface 2", "bonds_angstrom": {"H127": 1.462, "O208": 1.597, "O172": 1.614, "O204": 1.63}, "iao_charge": 1.58, "Si 2p shift, eV": {"HSE06": 3.11, "r²SCAN": 3.22, "PBEsol": 2.89}, "parts_of_PBEsol's_shift_eV": {"initial_state": 0.61, "final_state": 2.28}}, {"atom": "O204", "place": "5.3 Å into the amorphous SiO₂ from interface 2", "bonds_angstrom": {"Si139": 1.613, "Si126": 1.63}, "bond_angles_degrees": [125], "iao_charge": -0.92, "O 1s shift, eV": {"HSE06": -0.17, "r²SCAN": -0.17, "PBEsol": -0.18}, "parts_of_PBEsol's_shift_eV": {"initial_state": -0.11, "final_state": -0.07}}], "with_the_defect": [{"charge": "0", "net_spin_moment_mu_B": 0, "Fermi levels at which our DFT code's HSE06 has it lowest of the charges that stayed at the defect, in eV over the valence edge of Si₀.₇₅Ge₀.₂₅ where that layer comes nearest, in a gap of 0.9 eV": [0.0, 0.9], "place": "4.6 Å into the amorphous SiO₂ from interface 2", "new_bonds_angstrom": {"Si126–Cl232": 2.01}, "atoms_with_a_hole": [{"atom": "Cl232", "which": "added", "place": "4.9 Å into the amorphous SiO₂ from interface 2", "bonds_angstrom": {"Si126": 2.005}, "iao_charge": -0.27, "Cl 2p₃/₂ binding energy from the valence edge of Si₀.₇₅Ge₀.₂₅, eV": {"HSE06": 199.42, "r²SCAN": 199.71, "PBEsol": 199.82}}, {"atom": "Si126", "which": "bonded to the added Cl", "place": "4.2 Å into the amorphous SiO₂ from interface 2", "bonds_angstrom": {"O208": 1.583, "O172": 1.596, "O204": 1.616, "Cl232": 2.005}, "iao_charge": 1.68, "Si 2p shift, eV": {"HSE06": 3.66, "r²SCAN": 3.77, "PBEsol": 3.38}, "parts_of_PBEsol's_shift_eV": {"initial_state": 1.25, "final_state": 2.13}, "change_eV": {"HSE06": 0.55, "r²SCAN": 0.54, "PBEsol": 0.49}, "parts_of_PBEsol's_change_eV": {"initial_state": 0.64, "final_state": -0.15}}, {"atom": "O204", "which": "2.2 Å from the defect's centre", "place": "5.3 Å into the amorphous SiO₂ from interface 2", "bonds_angstrom": {"Si126": 1.616, "Si139": 1.617}, "bond_angles_degrees": [128], "iao_charge": -0.91, "O 1s shift, eV": {"HSE06": 0.02, "r²SCAN": 0.02, "PBEsol": 0.0}, "parts_of_PBEsol's_shift_eV": {"initial_state": 0.09, "final_state": -0.09}, "change_eV": {"HSE06": 0.2, "r²SCAN": 0.19, "PBEsol": 0.18}, "parts_of_PBEsol's_change_eV": {"initial_state": 0.19, "final_state": -0.01}}], "near_atoms_angstrom": {"Cl232": [-0.34, 0.87, -0.36], "Si126": [0.34, -0.87, 0.36], "O208": [-0.9, -1.76, 0.78], "O172": [1.16, -0.62, 1.71], "O204": [1.22, -1.65, -0.75], "O194": [0.63, -0.49, -3.0], "Si139": [0.83, -1.9, -2.31], "O164": [1.76, 2.75, 0.99], "Si147": [-2.33, -2.45, 0.67], "Si143": [2.58, -0.75, 2.41], "O210": [-0.57, -2.7, -2.41], "O196": [-2.63, 1.5, 2.13], "O218": [-0.44, 2.84, 2.45], "O206": [-1.1, 3.28, -1.72], "Si132": [1.29, 0.77, -3.72], "O162": [-3.16, 2.61, -0.23], "O180": [0.18, 1.94, -3.7], "O199": [3.32, -2.13, 2.03], "Si158": [-2.56, 3.74, -1.2]}, "PBEsol's initial-state changes of the near atoms' lines, with no hole, eV": {"Si126 2p": 0.64, "O208 1s": 0.03, "O172 1s": 0.09, "O204 1s": 0.19, "O194 1s": -0.05, "Si139 2p": 0.06, "O164 1s": -0.08, "Si147 2p": -0.01, "Si143 2p": 0.02, "O210 1s": 0.07, "O196 1s": -0.03, "O218 1s": -0.04, "O206 1s": -0.02, "Si132 2p": 0.01, "O162 1s": -0.02, "O180 1s": 0.02, "O199 1s": 0.03, "Si158 2p": -0.07}}], "agreement_of_the_functionals_on_the_changes": {"margin": 0.1, "all methods": {"on_each_atom's_sign": {"agree": 2, "disagree": 0}, "on_each_pair's_order": {"agree": 1, "disagree": 0}}, "r²SCAN against HSE06": {"on_each_atom's_sign": {"agree": 2, "disagree": 0}, "on_each_pair's_order": {"agree": 1, "disagree": 0}, "mean_difference": -0.01, "mean_absolute_difference_as_percent_of_the_mean_size": 2.7, "mean_absolute_difference_in_changes_between_atoms_as_percent_of_their_mean_size": 0.0}, "PBEsol against HSE06": {"on_each_atom's_sign": {"agree": 2, "disagree": 0}, "on_each_pair's_order": {"agree": 1, "disagree": 0}, "mean_difference": -0.04, "mean_absolute_difference_as_percent_of_the_mean_size": 10.7, "mean_absolute_difference_in_changes_between_atoms_as_percent_of_their_mean_size": 11.4}}, "median minutes for one hole on 32 CPUs, with each functional starting from the last one's orbitals": {"PBEsol": 3.9, "r²SCAN": 4.9, "HSE06": 23.2}, "run_times": ["single points of the ground state in VASP, in PBEsol, then r²SCAN, then HSE06, 2 runs (231 atoms): 1,713 to 2,427 s each on 32 vCPUs (AMD EPYC).", "single points with a core hole in VASP, in PBEsol, then r²SCAN, then HSE06, 12 runs (231 atoms): 1,481 to 2,579 s each on 32 vCPUs (AMD EPYC, Intel Xeon)."]}